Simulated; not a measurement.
{"formula": "CsLaGe2O6", "space_group": "C2/c", "property": "band gap", "method": {"name": "HSE06, without phonons or spin–orbit coupling, but for the values that name the coupling", "program": "dft", "known_error": "In our tests on crystals other than halides to which it gave 4 to 6 eV, HSE06 missed 14 measured band gaps by 0.4 eV on average, nearly always too narrow, and 28 edges of absorption by as much, either way."}, "structure": {"cell": {"a": 10.985, "b": 10.681, "c": 5.769, "beta": 100.17}, "sites": [["Cs", "4e", 0, 0.1779, 0.25], ["La", "4e", 0, 0.621, 0.25], ["Ge", "8f", 0.2242, 0.0812, 0.8045], ["O", "8f", 0.1153, 0.4357, 0.1366], ["O", "8f", 0.1541, 0.2257, 0.7595], ["O", "8f", 0.1664, 0.0072, 0.0425]], "relaxed_in": "r²SCAN", "starting_structure": "a calculated one from the Alexandria database"}, "values": {"band_gap_eV": 5.42, "gap_type": "direct", "valence_top_at": "Γ", "conduction_bottom_at": "Γ", "least_direct_gap_eV": 5.42, "band_gap_with_spin_orbit_eV": 5.41}, "ground_state": {"method": "r²SCAN", "program": "dft", "energy_above_hull_meV_per_atom": 45, "band_gap_eV": 4.31, "magnetic_order": "none"}, "notes_on_the_results": {"notes": ["The gap with spin–orbit coupling is HSE06's, less the 0.01 eV that the coupling takes from the gap in r²SCAN on this structure."]}, "run_times": {"this_property": ["HSE06 single point with band energies (20 atoms, 24 k-points, bands at 4 k-points): 45 s on 16 vCPUs (Intel Xeon).", "r²SCAN+SOC single point with band energies (20 atoms, 30 k-points, with a search for the band edges over many further k-points): 37 s on 16 vCPUs (Intel Xeon).", "Together these used 22 vCPU-minutes.", "Of these, the runs added for a study of the band edges with spin–orbit coupling (methods run: r²SCAN+SOC) used 9.9 vCPU-minutes.", "A calculation may also rest on runs that weren't added for it."]}}